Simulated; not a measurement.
{"formula": "MgFeP", "space_group": "Pnma", "property": "magnetic ordering temperature, exchange couplings and magnons", "method": {"name": "r²SCAN linear response, with a classical Monte Carlo", "program": "The DFT code and UppASD 6.0.2"}, "notes": ["These values belong to the calculated collinear order, which may well not be the real one, and another order would have others.", "The spins are turned slightly, with all the electrons free to relax, and the energy is mapped on E = −Σ J e·e over pairs of unit vectors, so a positive J favours parallel spins.", "The Curie–Weiss temperature is much rougher than an ordering temperature, and can have the wrong sign where couplings compete.", "A coupling's neighbours are the number of such pairs that an atom of its first site has, on average.", "The remaining notes are on the crystal's structure and ground state.", "r²SCAN puts the magnetic metals Cr, Fe and Co too low in energy beside many of their compounds, so one that has been made can seem unstable, most of all where that element is among its competing phases.", "r²SCAN can give a metal moments that are too large, or that the real one lacks, and can choose the wrong order."], "caution": "Some of these results are doubtful; see the notes after them.", "structure": {"cell": {"a": 6.497, "b": 3.694, "c": 7.144}, "sites": [["Mg", "4c", 0.0343, 0.25, 0.1736], ["Fe", "4c", 0.1172, 0.25, 0.5554], ["P", "4c", 0.2586, 0.25, 0.8693]], "relaxed_in": "r²SCAN", "starting_structure": "a calculated one from the Open Quantum Materials Database"}, "values": {"neel_temperature_K": 844, "mean_field_temperature_K": 1750, "curie_weiss_temperature_K": 1290, "model_keeps_the_order": true, "magnon_bandwidth_meV": 589, "fastest_magnon_speed_km_per_s": 31, "slowest_magnon_speed_km_per_s": 22, "mean_spins_with_what_they_induce_μB": {"Fe": 2.57}, "chief_couplings": [{"pair": "Fe–Fe", "distance_Å": 2.52, "neighbours": 2, "spins": "parallel", "J_meV": 174.5}, {"pair": "Fe–Fe", "distance_Å": 3.69, "neighbours": 2, "spins": "parallel", "J_meV": 21.8}, {"pair": "Fe–Fe", "distance_Å": 4.28, "neighbours": 2, "spins": "opposed", "J_meV": -18.3}, {"pair": "Fe–Fe", "distance_Å": 4.38, "neighbours": 4, "spins": "opposed", "J_meV": -12.6}, {"pair": "Fe–Fe", "distance_Å": 5.65, "neighbours": 4, "spins": "opposed", "J_meV": 2.7}, {"pair": "Fe–Fe", "distance_Å": 5.8, "neighbours": 2, "spins": "parallel", "J_meV": -5.7}]}, "ground_state": {"method": "r²SCAN", "program": "dft", "energy_above_hull_meV_per_atom": 103, "magnetic_order": "antiferromagnetic"}, "notes_on_the_results": {"notes": ["In this calculation it is a metal.", "All of one atom's couplings add up to: Fe +451 meV. In such a sum each counts as positive where it favours this order. The model fades them out between 12 and 24 Å, and each sum is of the faded ones, though the chief couplings are given whole. In the model, parallel spins lie 58 meV per spin above this order, with the structure held.", "In the model this order is stable against every small turn, so no spiral, canting or other order lies lower.", "The magnons are from linear spin-wave theory without anisotropy. The higher magnons would be broadened by the electrons' spin flips.", "The response is on a k-mesh of 500 points, with a smearing of 0.1 eV.", "A metal's distant couplings converge slowly. In our test on 142 metals of up to 16 atoms, by the force theorem, a k-mesh 1.5 times as fine, with the couplings faded out by 36 Å, changed the mean-field temperature by a median 1%. It changed those stiffnesses and magnon speeds that we would give as values by a median 3%, and one in ten by over 14%, and it reversed the order's stability against small turns in 9 of the metals.", "The remaining notes are on the crystal's structure and ground state.", "Another structure of this formula, one from OQMD in space group P4/nmm, lies 56 meV per atom below the crystal."]}, "run_times": {"this_property": ["r²SCAN single point (12 atoms, 90 k-points, spin-polarised, light settings): 19 s on 4 vCPUs (Intel Xeon).", "r²SCAN single point with exchange couplings (12 atoms, 500 k-points, spin-polarised): 12 min on 8 vCPUs (Intel Xeon).", "UppASD, classical Heisenberg Monte Carlo temperature scan with the model's ground state and spin waves (4 spins and 2,652 couplings per cell, supercells of some thousands of spins): 8.6 min on 4 vCPUs (AMD EPYC).", "Together these used 2.1 vCPU-hours."]}}